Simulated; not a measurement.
{"formula": "Sc4O3N", "space_group": "Pm-3m", "property": "optical response and colour of a metal", "method": {"name": "r²SCAN", "program": "dft", "known_error": "In our tests on 21 metals, its reflectance near 633 nm missed the measured one by 4 percentage points in the median, but by 19 to 28 in copper, TiN and AuAl₂, and in an earlier test by 38 in VN."}, "notes": ["The spectrum is that of independent particles, without local fields or spin–orbit coupling. The free electrons' damping isn't calculated, but taken as 0.1 eV. The transitions between bands are smeared by 0.1 eV, and their lifetimes, which would smooth peaks and dips, are left out.", "A reflectance is a flat surface's at normal incidence, and the colour is that of its mirror reflection in daylight. They and ε are means over polarisations. The film is free-standing and has that mean ε, and the sunlight is AM1.5G. The sphere is far smaller than the wavelength, and a value for a range is a mean over photon energy.", "The lowest plasmon is taken as the first energy at which ε₁ rises through zero with an ε₂ under 2, or under 5 if that zero is sharp. The strongest peak of energy loss can lie far higher."], "structure": {"cell": {"a": 4.453}, "sites": [["Sc", "1a", 0, 0, 0], ["Sc", "3c", 0, 0.5, 0.5], ["O", "3d", 0.5, 0, 0], ["N", "1b", 0.5, 0.5, 0.5]], "relaxed_in": "r²SCAN", "starting_structure": "a calculated one from the Alexandria database"}, "values": {"unscreened_plasma_energy_of_free_electrons_eV": 6.42, "lowest_plasmon_eV": 3.23, "interband_onset_eV": null, "width_of_clear_window_above_plasmon_eV": 0.58, "reflectance_percent": {"450 nm": 73, "550 nm": 88, "633 nm": 91, "650 nm": 92}, "permittivity_at_633_nm": {"ε1": -8.9, "ε2": 1.4}, "interband_ε2": {"0.5 eV": 37, "0.75 eV": 7.0, "1 eV": 3.4, "1.25 eV": 1.8, "1.5 eV": 1.5, "2 eV": 0.86, "3 eV": 0.56, "5 eV": 1.5}, "plasmonic_quality_−ε1/ε2_at_633_nm": 6.3, "colour_CIELAB": {"L*": 95, "a*": -3, "b*": 11, "C*": 12}, "sunlight_absorbed_by_an_opaque_piece_percent": 14, "daylight_through_a_10_nm_film_percent": 78, "absorption_of_a_small_sphere_in_water_um2_per_um3": {"400 to 700 nm": 82, "700 to 1350 nm": 1.6}, "mean_interband_ε2_from_800_to_2500_nm": 6.4}, "ground_state": {"method": "r²SCAN", "program": "dft", "energy_above_hull_meV_per_atom": 46, "magnetic_order": "none"}, "notes_on_the_results": {"notes": ["With the transitions between bands, the lowest plasmon lies at 3.23 eV, where the mean ε₁ rises through zero and ε₂, with the free electrons' part, is 0.77.", "The mean ε₂ of the transitions between bands is already over 1 at 0.3 eV, the lowest energy that is looked at, so no onset is given. But it falls under 1 higher up. Counting only energies below 5 eV, it stays there longest from 1.80 eV, and that stretch ends at 3.81 eV. It stays under 1 from the plasmon up to 3.81 eV, which is a clear window of 0.58 eV.", "Between 0.5 and 5 eV, a small sphere of it in water absorbs with its most prominent peak at 2.52 eV, where its cross-section for each volume is 359 μm² per μm³ and ε is −3.5 + 0.75i. The sphere's plasmon needs ε₁ near −3.5 and a small ε₂."]}, "run_times": {"this_property": ["r²SCAN single point with independent-particle optics (8 atoms, 686 k-points, 86 bands, k·p interpolation between the k-points): 29 s on 4 vCPUs (AMD EPYC)."]}}